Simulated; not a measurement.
{"formula": "Sr3CaIr2O9", "space_group": "P2_1/c", "property": "magnetic moments under pressure", "method": {"name": "r²SCAN, from cells of slightly less and more volume with the shape and atoms relaxed, at 0 K", "program": "dft", "known_error": "In our tests of r²SCAN on three strongly magnetic metals, the net moment's fall with pressure was within 12% of the measured one in two of them, but three times too small in YFe₂, and in 29 crystals whose d ln m/d ln V was 1 or more, another meta-GGA found no magnetic order in half, and typically differed by a factor of two in the rest."}, "notes": ["The values leave out spin–orbit coupling.", "The remaining notes are on the crystal's structure and ground state.", "Without a U, r²SCAN can turn an insulating oxide or halide with moments into a metal.", "The magnetic orders were compared without spin–orbit coupling, which is strong on Ir, and can change which is lowest.", "r²SCAN can give a metal moments that are too large, or that the real one lacks, and can choose the wrong order."], "caution": "The crystal's structure or ground state is in some doubt; see the notes after the results.", "values": {"log_moment_slope_with_log_volume": 0.04, "hydrostatic_bulk_modulus_GPa": 146}, "structure": {"cell": {"a": 13.998, "b": 5.72, "c": 9.877, "beta": 89.95}, "sites": [["Sr", "4e", 0.0789, 0.034, 0.6686], ["Sr", "4e", 0.2521, 0.5342, 0.496], ["Sr", "4e", 0.4168, 0.0318, 0.3339], ["Ca", "2a", 0, 0, 0], ["Ca", "2b", 0.5, 0, 0], ["Ir", "4e", 0.1717, 0.5013, 0.8315], ["Ir", "4e", 0.3276, 0.0024, 0.665], ["O", "4e", 0.0712, 0.1971, 0.3986], ["O", "4e", 0.0947, 0.7308, 0.3744], ["O", "4e", 0.1147, 0.0125, 0.1559], ["O", "4e", 0.2255, 0.512, 0.0221], ["O", "4e", 0.2497, 0.2158, 0.7852], ["O", "4e", 0.2749, 0.7148, 0.7605], ["O", "4e", 0.3832, 0.2321, 0.0774], ["O", "4e", 0.4056, 0.6983, 0.0548], ["O", "4e", 0.4272, 0.0117, 0.799]], "relaxed_in": "r²SCAN", "starting_structure": "a measured one from the Crystallography Open Database"}, "ground_state": {"method": "r²SCAN", "program": "dft", "energy_above_hull_meV_per_atom": 6, "magnetic_order": "ferromagnetic", "kind_of_order_is_decided_in_this_method": false}, "notes_on_the_results": {"notes": ["With 2% less and more volume (steps of 0.02 in ln V), and the shape and atoms relaxed, in the same magnetic order, the pressure changes by +3.06 and −2.78 GPa, which is a bulk modulus of 146 GPa. Each 1% of volume changes a by 0.33%, b by 0.36% and c by 0.30%, and the angles too.", "The integral of the spin density's size, which is 0.28 μB per atom, changes by −0.08% when squeezed and by +0.09% when stretched, so d ln m/d ln V is 0.04. The net moment doesn't change.", "The remaining notes are on the crystal's structure and ground state.", "The magnetic order is undecided, since the lowest states are too close to rank with confidence.", "By the formula's charges, its Ir has four 5d electrons, and in an octahedron spin–orbit coupling usually leaves such an ion with no moment (J = 0). So the real crystal may well have no moments on Ir, and no order of them. In our tests K₂OsBr₆ and Ba₂YIrO₆ kept their moments even with the coupling, though both are really non-magnetic (Warzanowski et al., doi:10.1103/PhysRevB.108.125120, 2023; and Hammerath et al., arXiv:1707.06027, 2017)."]}, "run_times": {"this_property": ["r²SCAN relaxation in a fixed cell, 7 runs (60 atoms, 120 k-points, spin-polarised): from 3.3 min (3 steps) to 5.4 min (5 steps) on 16 vCPUs, summing to 32 min."]}}